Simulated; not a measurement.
{"formula": "YbHfIr2", "space_group": "P4/mmm", "property": "orbital make-up of the electronic states", "method": {"name": "r²SCAN, with Löwdin's projections of the states", "program": "our DFT code", "known_error": "In our tests on 61 crystals, our DFT code and VASP agreed within 0.05 eV on a centre and 1 point on a share nine times in ten, but another choice of orbitals often changes a share by 10 to 60% of itself, and typically moves a centre by 0.1 eV, or by 0.3 for an early metal's d and 0.7 for a metal's p."}, "notes": ["Our DFT code projects the states on free atoms' orbitals, made orthogonal by Löwdin's method, and our own script averages over energy, so counts and shares are approximate.", "The values leave out spin–orbit coupling.", "The remaining notes are on the crystal's structure and ground state.", "r²SCAN binds trivalent Yb too weakly, by about 0.6 eV for each Yb atom beyond its usual error, and divalent YbCl₂ by 0.4, in our tests against measurement. It also puts Yb's filled 4f levels too high, which narrows the gap of a compound of divalent Yb or closes it.", "r²SCAN can give a metal moments that are too large, or that the real one lacks, and can choose the wrong order."], "caution": "The crystal's structure or ground state is in some doubt; see the notes after the results.", "structure": {"cell": {"a": 3.21, "c": 7.113}, "sites": [["Yb", "1a", 0, 0, 0], ["Hf", "1b", 0, 0, 0.5], ["Ir", "2h", 0.5, 0.5, 0.2774]], "relaxed_in": "r²SCAN", "starting_structure": "a guess, made by putting other elements into another crystal's structure, and relaxing or resizing it with learned potentials"}, "values": {"filled_shells": null, "shares_at_the_fermi_level_percent": null}, "ground_state": {"method": "r²SCAN", "program": "our DFT code", "energy_above_hull_meV_per_atom": 0, "magnetic_order": "ferromagnetic", "kind_of_order_is_decided_in_this_method": false}, "notes_on_the_results": {"notes": ["A run for this analysis departs from the ground state's: a moment differs by 0.78 μB. So one of the two isn't converged, or they are in different states. For that reason its figures, which follow, don't count as the crystal's values. Filled states per atom, of the shells that this analysis covers, with their centre, and in brackets their mean energies around the 10% and the 90% mark: Yb 5d, 2.1 electrons at −2.96 eV (−5.54 to −0.85); Yb 4f, 13.6 electrons at −0.68 eV (−1.30 to −0.22); Hf 5d, 2.9 electrons at −3.68 eV (−5.37 to −1.20); Ir 5d, 8.0 electrons at −3.01 eV (−4.65 to −1.51). Energies are from the Fermi level, and states are counted down to −12 eV, or −17 for Yb 5d and Hf 5d. A shell may have gaps between its marks, and a little weight in a distant band can pull either one far out. The d shell of Yb is wide enough to take in part of its neighbours' states, so its count can be too high.", "A run for this analysis departs from the ground state's: a moment differs by 0.78 μB. So one of the two isn't converged, or they are in different states. For that reason its figures, which follow, don't count as the crystal's values. States at the Fermi level, per eV and per atom of each element: Yb 5d 0.152, Yb 4f 3.340, Hf 5d 0.183 and Ir 5d 0.240. So the states there are 4% Yb 5d, 77% Yb 4f, 4% Hf 5d, 11% Ir 5d and 4% in other orbitals. The d shell of Yb is wide enough to take in part of its neighbours' states, so its share can be too high. All the states, of both spins, per eV and atom: 1.087 at the Fermi level. Below it they average 2.393 over 0.3 eV and 2.557 over 1.5 eV, and above it 0.537 and 0.661. Within 1.5 eV of the Fermi level, and averaged over about 0.1 eV, that density is highest (4.93) at −0.95 eV, and stays above half of that from −1.03 to −0.68 eV. It is lowest (0.43) at +0.25 eV.", "The remaining notes are on the crystal's structure and ground state.", "The magnetic order is undecided, since the lowest states are too close to rank with confidence.", "Spin–orbit coupling takes the ground state's density of states at the Fermi level from 1.09 to 1.39 per eV per atom. So large a change may come from a sharp peak, and is then unreliable."]}, "run_times": {"this_property": ["Our DFT code, r²SCAN single point with density of states (4 atoms, 605 k-points, 3,600-point k-mesh for the density of states, spin-polarised): 97 s on 4 vCPUs (Intel Xeon).", "Our DFT code, r²SCAN single point with density of states (4 atoms, 2,312 k-points, 3,600-point k-mesh for the density of states, spin-polarised): 93 s on 16 vCPUs (Intel Xeon).", "Together these used 31 vCPU-minutes."]}}